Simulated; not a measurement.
{"formula": "ZnBeSi2N4", "space_group": "I-4", "property": "point defect", "of": {"defect": "Ni on Zn's site"}, "method": {"name": "HSE06 supercell at one k-point, with the atoms held where r²SCAN left them after a search in PBEsol, and corrected for its size", "program": "VASP 6.6.1, with our DFT code for the band gap and the permittivities, and pydefect 0.10.1 for the correction", "known_error": "Twelve levels of V to Ni in five semiconductors, none an oxide or halide, lay 0.2 eV too near the valence band on average and up to 0.75."}, "notes": ["Charges from +2 to −2 were calculated, in a supercell of 96 atoms whose images lie 9.9 Å apart. There, at one mean-value k-point, away from Γ, VASP relaxed 22 defect structures with PBEsol, and then, with r²SCAN, the best at each charge that the defect held. A relaxation stops, often at its first step in the second functional, once it is predicted to gain under 4 meV more in the first or 8 meV in the second, and that gain is counted. One that runs out of steps may have up to 50 meV left. The size correction (after Kumagai and Oba) uses a static permittivity of 8.7 to 9.1 by axis.", "VASP then ran HSE06 on four of the defect's structures and on the perfect cell, with the atoms held. Those are the states that were stable in r²SCAN or might become so, with any other spin that lay lowest in PBEsol but that neither of the two could hold, and the hybrid hasn't tested any other charge. The valence-band top is the perfect cell's highest level, moved by r²SCAN's step from its k-point to the true top, and the gap of 4.8 eV is HSE06's by our DFT code.", "Where Ni has a partly filled d or f shell, its levels are less sure, since its structures and spins come from semilocal functionals, and a hybrid too can misplace such a shell.", "An electron that might trap itself beside it wasn't sought. Only the nearest neighbours are listed, so longer bonds may be left out.", "The remaining notes are on the crystal's structure and ground state.", "The gap in r²SCAN is typically 20 to 30% too narrow, by our tests."], "caution": "Some of these results are doubtful; see the notes after them.", "structure": {"cell": {"a": 4.24, "c": 8.256}, "sites": [["Zn", "2a", 0, 0, 0], ["Be", "2c", 0, 0.5, 0.25], ["Si", "2b", 0, 0, 0.5], ["Si", "2d", 0, 0.5, 0.75], ["N", "8g", 0.219, 0.2311, 0.6336]], "relaxed_in": "r²SCAN", "starting_structure": "a calculated one from the Open Quantum Materials Database"}, "values": {"host_band_gap_eV": 4.79, "stable_charges": [1, 0, -1], "transition_levels": [{"charges": "+1/0", "above_valence_band_eV": 1.06, "below_conduction_band_eV": 3.72}, {"charges": "0/-1", "above_valence_band_eV": 3.59, "below_conduction_band_eV": 1.2}]}, "ground_state": {"method": "r²SCAN", "program": "our DFT code", "energy_above_hull_meV_per_atom": 51, "magnetic_order": "none"}, "notes_on_the_results": {"notes": ["As the Fermi level rises through the gap, the defect's charge goes from +1 to 0, then −1. (+1/0) lies 1.06 eV above the valence-band top and 3.72 eV below the conduction-band bottom. (0/−1) lies 3.59 eV above the valence-band top and 1.20 eV below the conduction-band bottom.", "Counting from the valence-band top, the study from r²SCAN's energies, in the same gap, has (+1/0) at 1.60 eV; (0/−1) at 3.64 eV.", "At a charge of 0, with two unpaired electrons and 89% of the atoms' spin on one Ni, it has 4 N at 1.96 to 1.99 Å, where Zn had 4 N at 1.98 Å. At a charge of −1, with one unpaired electron and 95% of the atoms' spin on one Ni, it has 4 N at 2.01 Å, where Zn had 4 N at 1.98 Å. At a charge of +1, with three unpaired electrons and 71% of the atoms' spin on one Ni, it has 4 N at 1.93 Å, where Zn had 4 N at 1.98 Å.", "HSE06 often makes so wide a gap too narrow, by a few tenths of an eV or, in the widest, by over 2 eV, so levels may lie further from one edge or both than is given, and one just inside the true gap may be missed."]}, "run_times": {"this_property": ["Our DFT code, r²SCAN single point (8 atoms, 128 k-points): 6 s on 4 vCPUs (Intel Xeon Platinum 8259CL).", "Our DFT code, HSE06 single point with band energies (8 atoms, 75 k-points, bands at 3 k-points): 19 s on 16 vCPUs (AMD EPYC).", "Our DFT code, r²SCAN single point with band energies (8 atoms, 245 k-points, bands at 4 k-points): 7 s on 4 vCPUs (AMD EPYC).", "Our DFT code, r²SCAN DFPT Γ-point phonons, permittivity and Born charges with their ground state (8 atoms, 128 k-points, further k-points of its own for the field's response): 12 s on 16 vCPUs (AMD EPYC).", "pydefect, finite-size charge corrections, 24 runs: 2 to 3 s each on 4 vCPUs, summing to 55 s.", "Its runs, timed or not, include those on the perfect crystal, and the semilocal search for the defect's structures."]}}